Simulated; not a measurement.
{"formula": "Ba2Pd6ZnGa", "space_group": "C2/m", "property": "Bader charges", "method": {"name": "r²SCAN, with Bader's analysis of the density", "program": "our DFT code", "known_error": "In our tests on over 100 crystals, our DFT code's and VASP's mean charges of an element differed by 0.01 e in the median, and by about 0.3 e at most, in perchlorates, where our DFT code's match a calculation with all the electrons."}, "notes": ["Sites are numbered by element in the order of the structure's list, and are given only where an element's atoms differ by 0.05 e or more.", "A Bader charge is not an oxidation state: in a salt it's usually smaller, and in an alloy it also counts how the atoms share the space.", "Our own script averages the atoms' charges, and gives any maximum of the density on a bond between two like atoms of a non-metal or metalloid to those atoms.", "Electrons between the atoms, as in an electride, count as an atom's unless the density has a maximum there."], "structure": {"cell": {"a": 12.353, "b": 5.623, "c": 8.379, "beta": 131.97}, "sites": [["Ba", "4i", 0.2539, 0, 0.8007], ["Pd", "4i", 0.2499, 0, 0.3927], ["Pd", "8j", 0.017, 0.2477, 0.2715], ["Zn", "2a", 0, 0, 0], ["Ga", "2d", 0, 0.5, 0.5]], "relaxed_in": "r²SCAN", "starting_structure": "a calculated one from the Alexandria database"}, "values": {"mean_charges_e": {"Ba": 1.3, "Pd": -0.53, "Zn": 0.22, "Ga": 0.39}, "charges_of_unlike_sites_e": {"Pd1": -0.44, "Pd2": -0.58}, "mean_basin_volumes_Å3": {"Ba": 26.0, "Pd": 22.1, "Zn": 15.9, "Ga": 15.9}}, "ground_state": {"method": "r²SCAN", "program": "our DFT code", "energy_above_hull_meV_per_atom": 67, "magnetic_order": "none"}, "run_times": {"this_property": ["Our DFT code, r²SCAN single point with Bader charges (10 atoms, 486 k-points): 29 s on 16 vCPUs (Intel Xeon)."]}}